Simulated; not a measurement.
{"material": "amorphous Zn₇₅Sn₁₆Zr₉ oxide", "family": "amorphous oxide semiconductors", "design": {"base": "Zn", "second": "Sn", "second_percent": 16, "third": "Zr", "third_percent": 9, "fourth": null, "fourth_percent": 0}, "nominal_atomic_percent": {"O": 55.56, "Sn": 7.11, "Zn": 33.33, "Zr": 4.0}, "method": "The learned potential PET-MAD-S 1.6 cooled 6 melts of about 99 atoms (starting temperature 2300 to 2700 K) at 51 to 180 K/ps, with its pressure corrected to DFT's, to 45% of their starting temperature, and then to 300 K in a few ps. r²SCAN+rVV10 then relaxed each glass's atoms and volume at 0 K. Springs kept the hot anions from pairing. So fast a quench leaves more disorder than a real glass has, and the composition may really crystallise or unmix. VASP then calculated the cells in r²SCAN+rVV10 at one k-point, without spin. A cell counts as relaxed if no force is over 0.15 eV/Å. A learned potential proposes how the ions follow a strain or a field, and directions in which it slides are pinned. That can leave one cell's modulus a fifth too high. The moduli are Voigt's averages, an upper bound. Neighbours are counted within 1.32 times the cation's usual distance to its three nearest anions, and their means are over the cations. The mean bond length averages each kind of bond's median. The formation energy is from the elements' crystals and molecules, whose runs had their own cutoff and k-meshes, with no correction. The electrons' responses are plain r²SCAN's. ε∞ is from our DFT code, by perturbation theory on a 3×3×3 mesh, with the cells as VASP had relaxed them. The ions' part of κ is VASP's, with Born charges from a finite field at one k-point. The spectrum is VASP's, of independent electrons on a 3×3×3 mesh, with the empty bands raised by HSE06's shift. Tauc's line is fitted where α is 30,000 to 200,000 per cm, and no gap is given where it ends well below the cells' lowest transitions. The index is at 633 nm, from our DFT code's ε∞, with that spectrum's dispersion.", "check_against_measurements": {"summary": "Against measurements on dense films and bulk glasses of oxides and oxynitrides, this method's mean error, and its root-mean-square error in a change, were: density 1% low and 5% (45 cases); Young's modulus 18% low and 21% (29 cases); index 1% high and 3% (34 cases); dielectric constant κ 3% low and 37% (76 cases); Tauc gap 13% low and 23% (31 cases, and 1 with no value). Over amorphous materials of all sorts, they were 1% high and 2% for 50 bond lengths, and 1% high and 13% for 53 coordination numbers. No formation energy or thermal conductivity was compared. Those cases had ε∞ from VASP's finite field at one k-point, so the index and κ with our DFT code's ε∞ haven't been compared with measurements.", "properties": {"density": {"bar": "met", "least_change_taken_as_resolved": "12%"}, "Young's modulus": {"bar": "missed, with an error in a change of 21% (23% among films), against a bar of 11% and 64% for predicting no change", "least_change_taken_as_resolved": "26%"}, "refractive index": {"bar": "missed, with an error in a change of 4.1% among films, against a bar of 3.5% and 19% for predicting no change", "least_change_taken_as_resolved": "7%"}, "dielectric constant κ": {"bar": "missed, with an error in a change of 37% (45% among films), against a bar of 15% and 90% for predicting no change", "least_change_taken_as_resolved": "57%"}, "mean bond length": {"bar": "missed, with an error in a change of 2.7% among films, against a bar of 2% and 22% for predicting no change", "least_change_taken_as_resolved": "4%"}, "mean coordination number": {"bar": "missed, with an error in a change of 13% (15% among films), against a bar of 10% and 69% for predicting no change", "least_change_taken_as_resolved": "17%"}}}, "density_g_per_cm3": {"mean": 5.914, "standard_error": 0.064, "cells": 6}, "youngs_modulus_gpa": {"mean": 107.194, "standard_error": 2.555, "cells": 6}, "refractive_index": {"mean": 2.124, "standard_error": 0.012, "cells": 4}, "static_dielectric_constant": {"mean": 15.431, "standard_error": 0.744, "cells": 4}, "mean_coordination": {"mean": 4.723, "standard_error": 0.041, "cells": 6}, "mean_bond_length_angstrom": {"mean": 2.024, "standard_error": 0.006, "cells": 6}, "formation_energy_ev_per_atom": {"mean": -1.85, "standard_error": 0.006, "cells": 6}, "reuss_lower_bound_on_youngs_modulus_gpa": 98.707, "neighbours": {"O": {"Sn": {"number": 0.745, "median_distance_angstrom": 2.065}, "Zn": {"number": 2.594, "median_distance_angstrom": 1.995}, "Zr": {"number": 0.439, "median_distance_angstrom": 2.126}}, "Sn": {"O": {"number": 5.857, "median_distance_angstrom": 2.065}}, "Zn": {"O": {"number": 4.323, "median_distance_angstrom": 1.995}}, "Zr": {"O": {"number": 6.042, "median_distance_angstrom": 2.126}}}, "notes_on_the_results": {"remarks": ["2 of the 6 melts showed Bragg peaks at first, and ended amorphous only when cooled again, faster.", "HSE06's highest filled and lowest empty levels at Γ, which may be a defect's, lie 2.76, 2.86, 2.64, 2.82 eV apart in the cells. It puts the six levels on each side of the gap 1.24 eV further apart, on average, than r²SCAN does.", "No Tauc gap is given, since the fitted line ends below the cells' lowest transitions.", "The cells' own indices are 2.093, 2.141, 2.146, 2.114, and those cells' mean density is 5.968 g/cm³."]}, "run_times": ["r²SCAN response to a field in our DFT code, 4 runs (99 atoms): 26 to 30 s each on one H100."]}